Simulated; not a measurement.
{"formula": "LaI3", "space_group": "Cmcm", "property": "relaxed structure and formation energy", "method": {"name": "r²SCAN+rVV10", "program": "our DFT code", "known_error": "On layered crystals in our tests, it missed measured formation enthalpies by 0.08 eV per atom and volumes by 1.9% on average. Its competing phases and elements may have used one too. Put on one zero, their energies agreed within 0.13 meV per atom in nine of ten, but about one magnetic run in fifty ended in another state."}, "notes": ["A learned potential took the relaxation's first steps, and DFT finished it. No distortion of lower symmetry was looked for, except any that an order of spins or orbitals brings, so the crystal may be unstable against one.", "The values with spin–orbit coupling rest on a further run, with no atom moved. All the others leave it out. In our tests on six compounds, our DFT code and VASP differed by 0.01 eV per atom on average in the coupling's effect on the formation energy.", "The hull is built from a list of measured and predicted phases of these elements, in the same method. Most of those were relaxed by a learned potential and then loosely by DFT, which in a few left the potential's cell as it was.", "A label such as I1 counts that element's sites, in the structure's order.", "The formation energy is relative to double hcp La and solid I₂.", "The gap of a halide in r²SCAN+rVV10 is typically 25 to 35% too narrow, by our tests.", "With spin–orbit coupling a gap in r²SCAN+rVV10 is usually too narrow, so it needn't be nearer the real one than the gap without."], "values": {"formation_energy_eV_per_atom": -1.773, "energy_above_hull_meV_per_atom": 0, "cohesive_energy_eV_per_atom": 3.92, "band_gap_eV": 2.16, "gap_is_direct": false, "least_direct_gap_eV": 2.4, "density_g_per_cm3": 5.52, "volume_Å3_per_atom": 39.05, "magnetic_order": "none", "formation_energy_with_spin_orbit_eV_per_atom": -1.756, "band_gap_with_spin_orbit_eV": 1.94, "least_direct_gap_with_spin_orbit_eV": 2.23, "dimensions_of_bonding": 2, "is_polar": false, "nearest_neighbours_Å": {"La–I": 3.19}, "neighbours": {"La": "8 I (2 at 3.19, 4 at 3.30 and 2 at 3.46 Å)", "I1": "2 La at 3.19 Å (88° apart)", "I2": "3 La (2 at 3.30 and 1 at 3.46 Å)"}, "lowest_mixture_of_other_formulas": [{"formula": "La2I5", "space_group": "P2_1/m", "share_of_atoms": 0.583, "formation_energy_eV_per_atom": -1.727, "structure_is_from": "the Materials Project"}, {"formula": "LaI4", "space_group": "P-1", "share_of_atoms": 0.417, "formation_energy_eV_per_atom": -1.386, "structure_is_from": "OQMD"}], "energy_above_that_mixture_meV_per_atom": -187}, "measured": ["Measured: band gap 3.3 eV.", "Measured: cohesive energy 3.67 eV per atom (heats of formation).", "Measured: density 5.63 g/cm³.", "Measured: formation enthalpy -668.9 kJ/mol (298 K).", "Measured: formation enthalpy -167.4 kcal/mol (298 K).", "Measured: formation enthalpy -668.9 kJ/mol, or -1.733 eV/atom (298 K)."], "structure": {"cell": {"a": 4.43, "b": 14.004, "c": 10.072}, "sites": [["La", "4c", 0, 0.243, 0.25], ["I", "4c", 0, 0.5789, 0.25], ["I", "8f", 0, 0.144, 0.5645]], "relaxed_in": "r²SCAN+rVV10", "before_relaxation": {"source": "a calculated one from the Materials Project", "space_group": "Cmcm", "cell": {"a": 4.455, "b": 14.629, "c": 10.161}, "sites": [["La", "4c", 0, 0.2425, 0.25], ["I", "4c", 0, 0.5858, 0.25], ["I", "8f", 0, 0.1482, 0.5663]]}}, "repeats": [{"of": "relaxation and ground state", "report": ["VASP relaxed LaI₃ again in r²SCAN+rVV10, from our DFT code's structure but with its own starting spins, with VASP's own PAW files and energies of the elements. Our DFT code's values are in brackets.", "It has space group Cmcm, with a = 4.434 Å (4.430 Å), b = 14.056 Å (14.004 Å), c = 10.088 Å (10.072 Å), and no atom shifted by more than 0.007 Å within the cell.", "Formation energy: −1.769 eV per atom (−1.773).", "Volume: 39.29 Å³ per atom (39.05).", "Gap: 2.18 eV (2.16)."], "run_times": {"this_calculation": ["The learned potential PET-OMat, finite-difference Hessian to precondition DFT's relaxation, 2 runs (8 atoms): 8 to 9 s each on 4 vCPUs (AMD EPYC)."]}}], "notes_on_the_results": {"notes": ["Through its 8 I, La shares faces with 2 La, and edges with 4 La.", "The strongest bonds, judged by their lengths, form layers, and the shortest contact between those is I–I at 4.24 Å.", "Another structure of this formula, one built by analogy with a form of LaBr₃, in space group P6_3/m, lies 16 meV per atom above the crystal.", "No moments survive from a start with parallel spins.", "The band gap is indirect, from Γ to the zone-boundary point k = (0, 1, 0). The least direct gap lies at a point near k = (0, 0.67, 0). Here k is in the reciprocal axes of the conventional cell."]}, "run_times": {"relaxation_and_ground_state": ["Our DFT code, r²SCAN+rVV10 single point, 2 runs (8 atoms): 8 s (24 k-points) and 14 s (45 k-points, spin-polarised) on 4 vCPUs (AMD EPYC).", "Our DFT code, r²SCAN+rVV10 relaxation (8 atoms, 45 k-points, 6 steps): 13 s on 4 vCPUs (AMD EPYC).", "Our DFT code, r²SCAN+rVV10 relaxation (8 atoms, 144 k-points, 3 steps): 15 s on 16 vCPUs (AMD EPYC).", "Our DFT code, r²SCAN+rVV10 single point with band energies, 2 runs (8 atoms, 45 k-points): 11 s (bands at 16 k-points) and 16 s (bands at 52 k-points) on 4 vCPUs (AMD EPYC).", "Our DFT code, r²SCAN+rVV10+SOC single point with band energies, 2 runs (8 atoms, 24 k-points): 8 s (bands at 10 k-points) and 10 s (with a search for the band edges over many further k-points) on 16 vCPUs (AMD EPYC).", "Together these used 13 vCPU-minutes."]}}